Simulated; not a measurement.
{"formula": "Sc3AuN", "space_group": "Imma", "property": "relaxed structure and formation energy", "method": {"name": "r²SCAN", "program": "our DFT code", "known_error": "On compounds other than oxides and halides in our tests, it missed measured formation enthalpies by 0.06 eV per atom and volumes by 1.6% on average. Its competing phases and elements may have used one too. Put on one zero, their energies agreed within 0.13 meV per atom in nine of ten, but about one magnetic run in fifty ended in another state."}, "notes": ["A learned potential took the relaxation's first steps, and DFT finished it. No distortion of lower symmetry was looked for, except any that an order of spins or orbitals brings, so the crystal may be unstable against one.", "The values with spin–orbit coupling rest on a further run, with no atom moved. All the others leave it out. In our tests on six compounds, our DFT code and VASP differed by 0.01 eV per atom on average in the coupling's effect on the formation energy.", "The hull is built from a list of measured and predicted phases of these elements, in the same method. Most of those were relaxed by a learned potential and then loosely by DFT, which in a few left the potential's cell as it was.", "In our tests the cohesive energies of 22 transition metals missed by 0.4 eV per atom on average, and a compound carries its elements' errors in proportion.", "The states at the Fermi level are averaged over about 0.1 eV.", "A label such as Sc1 counts that element's sites, in the structure's order.", "The formation energy is relative to hcp Sc (ferromagnetic in r²SCAN, unlike the real metal; the moments lower it by about 40 meV per atom), fcc Au and N₂ molecules.", "Our list of phases has no other structure of this formula, so none was compared."], "structure": {"cell": {"a": 6.224, "b": 8.709, "c": 6.215}, "sites": [["Sc", "4e", 0, 0.25, 0.0696], ["Sc", "8g", 0.25, 0.5362, 0.25], ["Au", "4e", 0, 0.25, 0.5067], ["N", "4a", 0, 0, 0]], "relaxed_in": "r²SCAN", "before_relaxation": {"source": "a calculated one from the Open Quantum Materials Database", "space_group": "Imma", "cell": {"a": 6.256, "b": 8.715, "c": 6.248}, "sites": [["Sc", "4e", 0, 0.25, 0.0687], ["Sc", "8g", 0.25, 0.5361, 0.25], ["Au", "4e", 0, 0.25, 0.5061], ["N", "4a", 0, 0, 0]]}}, "values": {"formation_energy_eV_per_atom": -1.332, "energy_above_hull_meV_per_atom": 0, "cohesive_energy_eV_per_atom": 5.39, "band_gap_eV": 0.0, "states_at_fermi_level_per_eV_per_atom": 0.73, "unenhanced_sommerfeld_coefficient_mJ_per_K2_per_mol_of_atoms": 1.71, "density_g_per_cm3": 6.82, "volume_Å3_per_atom": 16.84, "magnetic_order": "none", "formation_energy_with_spin_orbit_eV_per_atom": -1.357, "band_gap_with_spin_orbit_eV": 0.0, "states_at_fermi_level_with_spin_orbit_per_eV_per_atom": 0.73, "dimensions_of_bonding": 3, "is_polar": false, "nearest_neighbours_Å": {"Sc–N": 2.22, "Sc–Au": 2.72}, "neighbours": {"Sc1": "2 N at 2.22 Å (158° apart), 3 Au (1 at 2.72 and 2 at 3.15 Å) and 8 Sc (4 at 3.14 and 4 at 3.15 Å)", "Sc2": "2 N at 2.22 Å (164° apart), 4 Au (2 at 2.86 and 2 at 3.34 Å) and 8 Sc at 3.11 to 3.17 Å", "Au": "11 Sc at 2.72 to 3.34 Å", "N": "6 Sc at 2.22 Å [NSc₆ octahedron]"}, "lowest_mixture_of_other_formulas": [{"formula": "Sc2Au", "space_group": "Pnma", "share_of_atoms": 0.6, "formation_energy_eV_per_atom": -0.715, "structure_is_from": "the Materials Project"}, {"formula": "ScN", "space_group": "Fm-3m", "share_of_atoms": 0.4, "formation_energy_eV_per_atom": -2.18, "structure_is_from": "the Materials Project"}], "energy_above_that_mixture_meV_per_atom": -31}, "notes_on_the_results": {"notes": ["The relaxed crystal is itself among the listed phases, one from OQMD.", "No lower state came from starting with parallel or opposed spins."]}, "run_times": {"relaxation_and_ground_state": ["The learned potential PET-MAD, first guess at the structure, which DFT may not use (10 atoms): 8 s on 4 vCPUs (AMD EPYC).", "Our DFT code, r²SCAN single point, 8 runs (10 atoms): from 5 s (192 k-points, light settings) to 61 s (192 k-points, spin-polarised, light settings) on 4 vCPUs, summing to 2.4 min.", "Our DFT code, r²SCAN single point, 4 runs (spin-polarised, light settings): from 9 s (20 atoms, 96 k-points) to 27 s (10 atoms, 192 k-points) on 16 vCPUs, summing to 66 s.", "Our DFT code, r²SCAN relaxation (10 atoms, 6×6×6 k-mesh, 5 steps): 8 s on 16 vCPUs (AMD EPYC).", "Our DFT code, r²SCAN single point with band energies (10 atoms, 300 k-points, bands at 225 k-points): 29 s on 4 vCPUs (Intel Xeon 6975P-C).", "Our DFT code, r²SCAN single point with density of states (10 atoms, 5×5×5 k-mesh, 10×10×10 k-mesh for the density of states): 14 s on 4 vCPUs (Intel Xeon 6975P-C).", "Our DFT code, r²SCAN+SOC single point with density of states (10 atoms, 5×5×5 k-mesh, 10×10×10 k-mesh for the density of states): 82 s on 4 vCPUs (Intel Xeon 6975P-C).", "Together these used 38 vCPU-minutes."]}}